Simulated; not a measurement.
{"formula": "TlAlBr4", "space_group": "P2/c", "property": "band gap under pressure", "method": {"name": "r²SCAN+rVV10, from cells of slightly less and more volume with the shape and atoms relaxed, at 0 K", "program": "dft", "known_error": "In our tests of r²SCAN on nine mostly stiff crystals without moments, the gap's dE/d ln V was on average 1.0 eV from the measured one and its dE/dP 7 meV per GPa, though a soft crystal's error per GPa can be many times that."}, "notes": ["The slopes leave out spin–orbit coupling, which can change them.", "The remaining notes are on the crystal's structure and ground state.", "Without spin–orbit coupling, the gap in r²SCAN+rVV10 of a halide of Tl or Pb is typically about 10% too narrow.", "With spin–orbit coupling a gap in r²SCAN+rVV10 is usually too narrow, so it needn't be nearer the real one than the gap without."], "caution": "Some of these results are doubtful; see the notes after them.", "values": {"gap_slope_with_pressure_meV_per_GPa": -103, "gap_slope_with_log_volume_eV": 1.39, "least_direct_gap_slope_with_log_volume_eV": 1.16, "hydrostatic_bulk_modulus_GPa": 13.5}, "structure": {"cell": {"a": 8.583, "b": 7.377, "c": 13.104, "beta": 106.31}, "sites": [["Tl", "2e", 0, 0.1061, 0.25], ["Tl", "2f", 0.5, 0.6372, 0.25], ["Al", "4g", 0.2885, 0.2162, 0.0468], ["Br", "4g", 0.1545, 0.4264, 0.123], ["Br", "4g", 0.2019, 0.2554, 0.864], ["Br", "4g", 0.2168, 0.0704, 0.5892], ["Br", "4g", 0.436, 0.2654, 0.3933]], "relaxed_in": "r²SCAN+rVV10", "starting_structure": "a calculated one from the Materials Project"}, "ground_state": {"method": "r²SCAN+rVV10", "program": "dft", "energy_above_hull_meV_per_atom": 0, "band_gap_eV": 4.41, "band_gap_with_spin_orbit_eV": 4.04, "magnetic_order": "none"}, "notes_on_the_results": {"notes": ["With 2% less and more volume (steps of 0.02 in ln V), and the shape and atoms relaxed, the pressure changes by +0.29 and −0.25 GPa, which is a bulk modulus of 13.5 GPa. Each 1% of volume changes a by 0.35%, b by 0.38% and c by 0.22%, and the angles too.", "The r²SCAN+rVV10 gap changes by −28 meV when squeezed and by +27 meV when stretched, so dE/d ln V is 1.39 eV and dE/dP is −102.9 meV per GPa.", "The least direct gap changes by −24 meV when squeezed and by +23 meV when stretched, so its dE/d ln V is 1.16 eV and its dE/dP is −86.3 meV per GPa.", "Its elastic constants didn't settle whether the structure is mechanically stable, and these results are for it with its symmetry kept."]}, "run_times": {"this_property": ["r²SCAN+rVV10 relaxation in a fixed cell, 9 runs (24 atoms, 60 k-points): from 13 s (1 step) to 39 s (5 steps) on 16 vCPUs (AMD EPYC), summing to 3.5 min.", "r²SCAN+rVV10 single point with band energies, 3 runs (24 atoms, 12 k-points, bands at 23 k-points): 10 to 14 s each on 16 vCPUs (AMD EPYC), summing to 35 s.", "Together these used 65 vCPU-minutes."]}}